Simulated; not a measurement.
{"series": "Core levels after adsorption of O2 on the bare (100) faces of cubic nitrides and carbides", "what_changes": "the compound", "about": "These values are gathered from the members' own records, and the series may have further members that aren't given here. A pair of members is compared in the methods that have both. The methods disagree on it if two put it in opposite orders, each by more than any stated margin, and it's otherwise too close to tell if one is within that margin. Signs are counted likewise. A percentage is null where the mean size is within the margin. Agreement between methods doesn't show that they're right.", "quantities": [{"quantity": "O 1s binding energy from the Fermi level, in eV", "methods_and_checks": ["Plane-wave PAW DFT in VASP 6.6.1, as the difference of total energies with and without a core hole, corrected on a surface for the hole's periodic images. Each functional takes the same structure, which r²SCAN+rVV10 in our DFT code relaxed, mostly from a learned potential's proposal. Each element's binding energies are tied to one measured line, so the functionals' agreement on their size shows little, and it's their changes between members that test them. The runs have a frozen core, and on our test molecules r²SCAN's 2p shifts of Al, Si, P and S were on average 6 to 7% larger than all-electron PySCF's, by up to 0.6 eV, and some metals' were off by as large a share or more. A small shift whose initial- and final-state parts nearly cancel can be off by a larger one. A member with unlike atoms of an element gives the sort that its note names. Unless the quantity names an element, that atom can be of another element from one member to the next, as the one that binds comes first. Outside metals each face has its own zero, its vacuum level, so a change of binding energy between faces includes that of their potentials, and spectra wouldn't show it as it stands. Members can differ in their site and coverage, and their own records have the known errors."], "members": [{"member": "bare TiN(100)", "note": "1s of O in O2, bonded to O, and to Ti of the surface; its sort is unchecked against measurements", "r²SCAN": 531.11, "RPBE": 531.08, "PBEsol": 531.22}, {"member": "bare cubic TaN(100), distorted", "note": "1s of O in O2, bonded to O, and to Ta of the surface; its own record has a doubt; its sort is unchecked against measurements. Here the slab is probably too thin or too distorted, so Ta's lines may be off by 0.8 eV, which can be most of a shift, and others are less sure.", "r²SCAN": 530.89, "RPBE": 530.87, "PBEsol": 531.0}], "agreement": {"margin": 0.1, "all methods": {"on_each_member's_sign": {"agree": 2, "disagree": 0}, "on_each_pair's_order": {"agree": 1, "disagree": 0}}, "RPBE against r²SCAN": {"on_each_member's_sign": {"agree": 2, "disagree": 0}, "on_each_pair's_order": {"agree": 1, "disagree": 0}, "mean_difference": -0.025, "mean_absolute_difference_as_percent_of_the_mean_size": 0.0, "mean_absolute_difference_in_changes_between_members_as_percent_of_their_mean_size": 4.5}, "PBEsol against r²SCAN": {"on_each_member's_sign": {"agree": 2, "disagree": 0}, "on_each_pair's_order": {"agree": 1, "disagree": 0}, "mean_difference": 0.11, "mean_absolute_difference_as_percent_of_the_mean_size": 0.0, "mean_absolute_difference_in_changes_between_members_as_percent_of_their_mean_size": 0.0}}}, {"quantity": "shift from the substrate's own line, of a surface atom that the species has changed, in eV", "methods_and_checks": ["Plane-wave PAW DFT in VASP 6.6.1, as the difference of total energies with and without a core hole, corrected on a surface for the hole's periodic images. Each functional takes the same structure, which r²SCAN+rVV10 in our DFT code relaxed, mostly from a learned potential's proposal. Each element's binding energies are tied to one measured line, so the functionals' agreement on their size shows little, and it's their changes between members that test them. The runs have a frozen core, and on our test molecules r²SCAN's 2p shifts of Al, Si, P and S were on average 6 to 7% larger than all-electron PySCF's, by up to 0.6 eV, and some metals' were off by as large a share or more. A small shift whose initial- and final-state parts nearly cancel can be off by a larger one. A member with unlike atoms of an element gives the sort that its note names. Unless the quantity names an element, that atom can be of another element from one member to the next, as the one that binds comes first. Outside metals each face has its own zero, its vacuum level, so a change of binding energy between faces includes that of their potentials, and spectra wouldn't show it as it stands. Members can differ in their site and coverage, and their own records have the known errors."], "members": [{"member": "bare TiN(100)", "note": "2p3/2 of surface Ti bonded to 5 N, and to O of the species; its sort is unchecked against measurements", "r²SCAN": 0.58, "RPBE": 0.47, "PBEsol": 0.44}, {"member": "bare cubic TaN(100), distorted", "note": "4f7/2 of surface Ta bonded to 5 N, and to O of the species; its own record has a doubt; its sort is unchecked against measurements. Here the slab is probably too thin or too distorted, so Ta's lines may be off by 0.8 eV, which can be most of a shift, and others are less sure.", "r²SCAN": -0.09, "RPBE": -0.16, "PBEsol": -0.18}], "agreement": {"margin": 0.1, "all methods": {"on_each_member's_sign": {"agree": 1, "disagree": 0, "too_close_to_tell": 1}, "on_each_pair's_order": {"agree": 1, "disagree": 0}}, "RPBE against r²SCAN": {"on_each_member's_sign": {"agree": 1, "disagree": 0, "too_close_to_tell": 1}, "on_each_pair's_order": {"agree": 1, "disagree": 0}, "mean_difference": -0.09, "mean_absolute_difference_as_percent_of_the_mean_size": 26.9, "mean_absolute_difference_in_changes_between_members_as_percent_of_their_mean_size": 6.0}, "PBEsol against r²SCAN": {"on_each_member's_sign": {"agree": 1, "disagree": 0, "too_close_to_tell": 1}, "on_each_pair's_order": {"agree": 1, "disagree": 0}, "mean_difference": -0.115, "mean_absolute_difference_as_percent_of_the_mean_size": 34.3, "mean_absolute_difference_in_changes_between_members_as_percent_of_their_mean_size": 7.5}}}]}